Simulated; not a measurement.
{"formula": "Hf3Ni2PdAl3", "space_group": "P-62m", "property": "Bader charges", "method": {"name": "r²SCAN, with Bader's analysis of the density", "program": "our DFT code", "known_error": "In our tests on over 100 crystals, our DFT code's and VASP's mean charges of an element differed by 0.01 e in the median, and by about 0.3 e at most, in perchlorates, where our DFT code's match a calculation with all the electrons."}, "notes": ["A Bader charge is not an oxidation state: in a salt it's usually smaller, and in an alloy it also counts how the atoms share the space.", "Our own script averages the atoms' charges, and gives any maximum of the density on a bond between two like atoms of a non-metal or metalloid to those atoms.", "Electrons between the atoms, as in an electride, count as an atom's unless the density has a maximum there.", "The values leave out spin–orbit coupling."], "values": {"mean_charges_e": {"Hf": 1.53, "Ni": -2.25, "Pd": -3.19, "Al": 1.03}, "mean_basin_volumes_Å3": {"Hf": 14.4, "Ni": 21.3, "Pd": 27.7, "Al": 10.4}}, "structure": {"cell": {"a": 6.94, "c": 3.474}, "sites": [["Hf", "3f", 0.4113, 0, 0], ["Ni", "2d", "1/3", "2/3", 0.5], ["Pd", "1a", 0, 0, 0], ["Al", "3g", 0.7368, 0, 0.5]], "relaxed_in": "r²SCAN", "starting_structure": "a calculated one from the Open Quantum Materials Database"}, "ground_state": {"method": "r²SCAN", "program": "our DFT code", "energy_above_hull_meV_per_atom": 18, "magnetic_order": "none"}, "run_times": {"this_property": ["Our DFT code, r²SCAN single point with Bader charges (9 atoms, 686 k-points): 47 s on 4 vCPUs (AMD EPYC)."]}}